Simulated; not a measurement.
{"formula": "Sr5Al2F16", "space_group": "Ccce", "property": "relaxed structure and formation energy", "method": {"name": "r²SCAN", "program": "dft", "known_error": "On oxides and halides in our tests, it missed measured formation enthalpies by 0.07 eV per atom and volumes by 1% on average. Its competing phases and elements may have used any of our builds. Put on one zero, their energies agreed within 0.13 meV per atom in nine of ten, but about one magnetic run in fifty ended in another state."}, "notes": ["The hull is built from a list of measured and predicted phases of these elements, in the same method. Most of those were relaxed by a learned potential and then loosely by DFT, which in a few left the potential's cell as it was.", "A label such as Sr1 counts that element's sites, in the structure's order.", "The formation energy is relative to fcc Sr (ferromagnetic in r²SCAN, unlike the real metal; the moments lower that metal by about 8 meV per Sr atom), fcc Al and F₂ molecules.", "Our list of phases has no other structure of this formula, so none was compared.", "The gap of a halide in r²SCAN is typically 25 to 35% too narrow, by our tests."], "caution": "Some of these results are doubtful; see the notes after them.", "values": {"formation_energy_eV_per_atom": -4.128, "energy_above_hull_meV_per_atom": 0, "cohesive_energy_eV_per_atom": 5.44, "band_gap_eV": 7.93, "gap_is_direct": true, "least_direct_gap_eV": 7.93, "density_g_per_cm3": 4.03, "volume_Å3_per_atom": 14.25, "magnetic_order": "none", "dimensions_of_bonding": 3, "is_polar": false, "nearest_neighbours_Å": {"Al–F": 1.79, "Sr–F": 2.44}, "neighbours": {"Sr1 and Sr3": "8 F at 2.44 to 2.59 Å [more F from 3.35 Å]", "Sr2": "8 F at 2.48 to 2.59 Å [2 more F at 3.37 Å]", "Al": "6 F (2 at 1.79, 2 at 1.80 and 2 at 1.83 Å) [AlF₆ octahedron]", "F1, F2 and F3": "1 Al at 1.79 to 1.83 Å and 2 Sr at 2.44 to 2.58 Å", "F4": "4 Sr (1 at 2.48, 1 at 2.52 and 2 at 2.59 Å)"}, "shortest_distances_of_other_pairs_Å": {"Sr–Al": 3.51, "Sr–Sr": 3.84}, "lowest_mixture_of_other_formulas": [{"formula": "SrAlF5", "space_group": "P2_1/c", "share_of_atoms": 0.609, "formation_energy_eV_per_atom": -4.056, "structure_is_from": "the Materials Project"}, {"formula": "SrF2", "space_group": "Fm-3m", "share_of_atoms": 0.391, "formation_energy_eV_per_atom": -4.24, "structure_is_from": "the Materials Project"}], "energy_above_that_mixture_meV_per_atom": 0}, "measured": ["Measured at an unlisted temperature: a = 7.449 Å, b = 12.471 Å and c = 14.141 Å (Weil, Zeitschrift für anorganische und allgemeine Chemie 627, 2669, 2001; COD 1536344). The relaxed volume is 0.2% smaller. In the measured cell, the relaxed fractional coordinates put every atom within 0.03 Å of its measured place.", "Measured: volume 14.28 Å³/atom (diffraction)."], "structure": {"origin_choice": 2, "cell": {"a": 7.457, "b": 12.487, "c": 14.084}, "sites": [["Sr", "4a", 0, 0.25, 0.25], ["Sr", "8g", 0, 0.25, 0.5332], ["Sr", "8h", 0.25, 0, 0.1221], ["Al", "8h", 0.25, 0, 0.3711], ["F", "16i", 0.0494, 0.0838, 0.8715], ["F", "16i", 0.1479, 0.081, 0.4623], ["F", "16i", 0.164, 0.0841, 0.2792], ["F", "16i", 0.1907, 0.1979, 0.1038]], "relaxed_in": "r²SCAN", "before_relaxation": {"source": "a measured one from the Crystallography Open Database", "space_group": "Ccce", "origin_choice": 2, "cell": {"a": 7.449, "b": 12.471, "c": 14.141}, "sites": [["Sr", "4a", 0, 0.25, 0.25], ["Sr", "8g", 0, 0.25, 0.533], ["Sr", "8h", 0.25, 0, 0.1235], ["Al", "8h", 0.25, 0, 0.3718], ["F", "16i", 0.0496, 0.082, 0.8726], ["F", "16i", 0.1513, 0.0819, 0.4621], ["F", "16i", 0.1648, 0.084, 0.2808], ["F", "16i", 0.1914, 0.1975, 0.1045]]}}, "notes_on_the_results": {"notes": ["A learned potential took the relaxation's first steps, and DFT finished it. Its relaxation looked for no distortion of lower symmetry, except any that an order of spins or orbitals brings. A separate calculation of its harmonic phonons, in the same method, gave an imaginary mode. That may mean that the crystal would distort at 0 K. These values are for the structure as given.", "Through its 8 F, Sr1 shares edges with 6 Sr, and corners with 4 Sr and 4 Al. Through its 8 F, Sr2 shares faces with 2 Sr, edges with 3 Sr, and corners with 4 Sr and 4 Al. Through its 8 F, Sr3 shares faces with 2 Sr, edges with 2 Sr and 2 Al, and corners with 2 Sr and 2 Al. Through its 6 F, Al shares edges with 2 Sr, and corners with 8 Sr.", "The relaxed crystal is itself among the listed phases, one from the Materials Project, and the Materials Project or the COD lists a sample in its space group.", "No moments survive from a start with parallel spins.", "The band gap is direct, at Γ."]}, "run_times": {"relaxation_and_ground_state": ["The learned potential PET-MAD, first guess at the structure, which DFT may not use (46 atoms): 12 s on 4 vCPUs (AMD EPYC).", "r²SCAN single point, 2 runs (46 atoms): 19 s (75 k-points) and 20 s (18 k-points, spin-polarised) on 16 vCPUs (AMD EPYC).", "r²SCAN relaxation (46 atoms, 18 k-points, 4 steps): 17 s on 16 vCPUs (AMD EPYC).", "r²SCAN single point with band energies, 2 runs (46 atoms, 18 k-points): 19 s (bands at 10 k-points) and 40 s (bands at 46 k-points) on 16 vCPUs (AMD EPYC).", "Together these used 31 vCPU-minutes."]}}